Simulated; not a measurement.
{"series": "Decomposition of MoH2(L)2 in the gas", "what_changes": "the ligand L", "about": "These values are gathered from the members' own records, and the series may have further members that aren't given here. A pair of members is compared in the methods that have both. The methods disagree on it if two put it in opposite orders, each by more than any stated margin, and it's otherwise too close to tell if one is within that margin. Signs are counted likewise. A percentage is null where the mean size is within the margin. Agreement between methods doesn't show that they're right.", "quantities": [{"quantity": "log10 of the forward rate per second of the first step of decomposition, or of a ceiling on it, at 300 °C", "methods_and_checks": ["Single points in Gaussian bases in the DFT code, on PBE0-D3(BJ) structures, for the single steps that a search with the learned potential OrbMol-v2 found likeliest. Saddles have transition-state theory's rates, and bonds that break without one a ceiling, from rejoining at every collision. The rates are for 10 Pa of the vapour in 100 Pa of N2, and are forward ones alone, so less is lost where the products rejoin. Surfaces, chains and routes of several steps aren't counted, and can be far faster. Against 5 measured rates of silanes' and aluminium alkyls' eliminations at high pressure, the rates were off by a mean factor of 18.1 in ωB97M-V, 19.8 in PBE0-D3(BJ) and 86.0 in r²SCAN-D4. As free-energy barriers, in ωB97M-V, 8 differences between them of over 0.2 eV (0.68 on average) were 29% off, and 100% had the right sign. So ωB97M-V missed our pass mark (tenfold, with differences under 50% off and 85% right in sign). No transition metal's rate was checked, nor the slowing at low pressure."], "members": [{"member": "MoH2(EtCp)2", "note": "In ωB97M-V at 300 °C the fastest is MoH2(EtCp)2 → Mo(EtCp)2 + H2, which has only a ceiling. It's for single molecules, with no oligomer counted. Its own record has doubts.", "ωB97M-V": 6.7, "PBE0-D3(BJ)": 6.7, "r²SCAN-D4": 6.6, "ωB97M(2)": 5.3}, {"member": "MoH2Cp2", "note": "In ωB97M-V at 300 °C the fastest is MoH2Cp2 → MoCp2 + H2, which has only a ceiling. It's for single molecules, with no oligomer counted. Its own record has doubts.", "ωB97M-V": 1.6, "PBE0-D3(BJ)": 1.2, "r²SCAN-D4": 0.7, "ωB97M(2)": -0.6}], "agreement": {"margin": 0.5, "all methods": {"on_each_member's_sign": {"agree": 1, "disagree": 1}, "on_each_pair's_order": {"agree": 1, "disagree": 0}}, "PBE0-D3(BJ) against ωB97M-V": {"on_each_member's_sign": {"agree": 2, "disagree": 0}, "on_each_pair's_order": {"agree": 1, "disagree": 0}, "mean_difference": -0.2, "mean_absolute_difference_as_percent_of_the_mean_size": 4.8, "mean_absolute_difference_in_changes_between_members_as_percent_of_their_mean_size": 7.8}, "r²SCAN-D4 against ωB97M-V": {"on_each_member's_sign": {"agree": 2, "disagree": 0}, "on_each_pair's_order": {"agree": 1, "disagree": 0}, "mean_difference": -0.5, "mean_absolute_difference_as_percent_of_the_mean_size": 12.0, "mean_absolute_difference_in_changes_between_members_as_percent_of_their_mean_size": 15.7}, "ωB97M(2) against ωB97M-V": {"on_each_member's_sign": {"agree": 1, "disagree": 1}, "on_each_pair's_order": {"agree": 1, "disagree": 0}, "mean_difference": -1.8, "mean_absolute_difference_as_percent_of_the_mean_size": 43.4, "mean_absolute_difference_in_changes_between_members_as_percent_of_their_mean_size": 15.7}}}]}